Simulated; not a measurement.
{"step": "H in the O vacancy → the vacancy + H on a nearby anion, in a cell of charge +1", "site": "a vacancy of O", "place": "0.5 Å into the amorphous La₂O₃ from interface 1, amorphous La₂O₃ under amorphous SiO₂", "stack": "amorphous La₂O₃ on amorphous SiO₂", "series": ["the reactions of one O vacancy (at O64, a vacancy of O) in a stack of amorphous La₂O₃ on amorphous SiO₂, by the reagent", "the step H in the O vacancy → the vacancy + H on a nearby anion, in a cell of charge +1, at the O vacancy of amorphous SiO₂ in a stack of amorphous La₂O₃ on amorphous SiO₂, by its depth at interface 1, amorphous La₂O₃ under amorphous SiO₂"], "model": "The clean cell has 195 atoms and is 11.0 × 11.0 Å in the plane. It repeats 13 Å of amorphous La₂O₃ and 13 Å of amorphous SiO₂, with no vacuum. The periodic stack has 13 Å of amorphous La₂O₃ and 13 Å of amorphous SiO₂, with two abrupt interfaces and no hydrogen. Both glasses were melted and quenched together, with walls to keep their cations from mixing, on the learned potential NEP89, and then annealed on the learned potential PET-MAD, while a restraint kept the layers from polarising along the normal. This one was chosen from 8 that r²SCAN relaxed, by their energies, gaps, built-in fields and odd coordinations. r²SCAN aged it by keeping whichever of 280 local disturbances lowered it, and relaxed its atoms and its period at a fixed area. It is one model of many possible local structures.", "method": "Plane-wave PAW DFT in our DFT code, with waves that fade out about a cutoff of 510 eV and end at 561, the one k-point (¼, ¼, ¼) and 0.01 eV of Gaussian smearing. A model of springs sketched routes for this step, with its possible partners and the sides from which they meet. A learned potential followed those, and proposed 4 routes. The meta-GGA r²SCAN took a single point at each one's top, and relaxed the ends of the lowest 3, with all atoms free in a fixed lattice. It ran a climbing-image nudged elastic band of five inner images on 2 of them, and the one with about the lowest top is given, with a preference for the named bonds and for low ends. The screened hybrid HSE06 then relaxed that route's ends and band again. The values in the double range-separated hybrid HISS are single points on HSE06's structures. A charge's periodic images are removed by this study's own solution of Komsa and Pasquarello's model for layered dielectrics. A band edge is the bulk's in the same functional, lined up by the potential in its layer. Every functional's start, top and end were solved with a search for lower electronic states. This is one step at one site of one model, and another mechanism can be lower. The energies have no vibrations, tunnelling or temperature.", "known_errors": "Against 10 measured activation energies of H₂'s reaction with dangling bonds and of the H's loss, with zero-point terms, HSE06 was 0.35 eV off on average (16% of their size). That missed our marks, but beat predicting no change between like cases. The others' mean misses were: HISS 0.36 eV (17%), r²SCAN 0.39 eV (18%). At the Si and Ge of a channel, its barriers counted from H₂ in the gas were on average 0.33 eV too low (21%), and its energies to free an H atom 0.48 eV too high (18%). Some of the measured barriers count from H₂ dissolved in the oxide, which could move that first error by 0.1 eV (6%) either way. Those are all in Si, SiGe, SiC or SiO₂, and no other material's, passivant's or step's energy was checked. In 162 cases drawn at random, a wider search from another seed found a top over 0.1 eV lower in r²SCAN for 11, by up to 1.05 eV (65% of its barrier). In 124 cases, VASP's r²SCAN barrier on the same structures differed by 0.01 eV on average (0.9%).", "notes": ["In HSE06 an atom over 5 Å away moves by over 0.4 Å between the ends, so the energies may include a change in the stack itself.", "The two paths differ in whether La8–O195 and La16–O87 change, so some of the functionals' spread may come from that."], "conventions": "The reaction energy is the end's less the start's. Each is this route's own local minimum, with the reactants or the products side by side, and their lowest form can lie well under it. Atoms keep their numbers in the clean stack, but for added ones and the site's own H, which follow those, and z runs across the layers. Each near atom is given in one periodic image, so a bond may cross the cell's edge. An IAO charge is an atom's charge in our DFT code's intrinsic atomic orbitals. This thin cell's gap is wider than the bulk's, so it can hold a carrier on atoms that it would leave in a thick layer.", "bonds_in_HSE06": {"broken": ["La1–H196", "La8–O195", "La16–O87", "La17–O89", "La20–O73", "Si107–H196"], "formed": ["La17–O142", "La24–O62", "O190–H196"]}, "barrier_eV": {"HSE06": 1.26, "HISS": 1.43, "r²SCAN": 1.25}, "reverse_barrier_eV": {"HSE06": 0.89, "HISS": 0.99, "r²SCAN": 0.66}, "reaction_energy_eV": {"HSE06": 0.37, "HISS": 0.44, "r²SCAN": 0.59}, "agreement_of_the_functionals": {"spread_of_the_barrier": "0.18 eV, or 14% of HSE06's barrier", "all_give_the_reaction_energy_one_sign": true}, "paths": {"HSE06": {"distance_along_it_angstrom": [0.0, 0.63, 1.42, 2.2, 2.99, 3.7, 4.47], "uncorrected_energy_eV": [0.0, 0.16, 1.27, 0.7, 0.5, 0.4, 0.38], "lengths_angstrom": {"La1–H196": [2.57, 2.73, 3.19, 3.57, 3.68, 3.76, 3.78], "La8–O195": [3.02, 3.04, 3.05, 3.03, 3.06, 3.22, 3.5], "La16–O87": [2.71, 2.7, 2.72, 2.71, 2.73, 2.9, 3.35], "La17–O89": [2.52, 2.5, 2.49, 2.69, 3.53, 4.07, 4.45], "La17–O142": [3.41, 3.4, 3.38, 3.0, 2.43, 2.38, 2.38], "La20–O73": [3.1, 3.18, 3.21, 3.27, 3.37, 3.45, 3.53], "La24–O62": [3.49, 3.59, 3.62, 3.56, 3.37, 3.13, 3.04], "La34–H196": [3.32, 3.06, 2.75, 2.72, 2.77, 2.81, 2.82], "Si107–H196": [1.49, 1.49, 1.71, 2.19, 2.34, 2.47, 2.57], "O190–H196": [2.75, 2.31, 1.34, 0.98, 0.97, 0.97, 0.97]}}, "r²SCAN": {"distance_along_it_angstrom": [0.0, 0.68, 1.42, 1.94, 2.61, 3.33, 3.9], "uncorrected_energy_eV": [0.0, 0.21, 1.26, 0.88, 0.73, 0.63, 0.61], "lengths_angstrom": {"La1–H196": [2.58, 2.78, 3.23, 3.52, 3.67, 3.77, 3.84], "La17–O89": [2.55, 2.57, 2.56, 2.63, 3.24, 3.83, 4.22], "La17–O142": [3.23, 3.16, 3.13, 3.0, 2.49, 2.4, 2.39], "La20–O73": [2.89, 2.98, 3.01, 3.04, 3.15, 3.23, 3.27], "La24–O62": [3.4, 3.51, 3.53, 3.51, 3.34, 3.03, 2.79], "La34–H196": [3.28, 3.01, 2.73, 2.68, 2.73, 2.78, 2.8], "Si107–H196": [1.49, 1.49, 1.72, 2.08, 2.26, 2.41, 2.52], "O190–H196": [2.73, 2.23, 1.33, 1.0, 0.98, 0.98, 0.97]}}}, "hydrogen's_vibrations_in_r²SCAN": {"moving_atoms_with_all_others_held": ["H196"], "harmonic_modes_per_cm": {"start": [811, 923, 2177], "top": ["1199i", 1052, 1431], "end": [599, 792, 3446]}, "zero_point_energy_to_add_eV": {"barrier": {"H": -0.088, "D": -0.063}, "reverse_barrier": {"H": -0.146, "D": -0.103}, "reaction_energy": {"H": 0.057, "D": 0.041}}}, "rates": {"about": "Estimates as (kT/h) exp(−barrier/kT), with any zero-point term above, and with no entropy or tunnelling. They are for atoms that already lie as at that end, so the supply of a reactant isn't in them. A barrier under 0.15 eV has none, nor has a path with no top between its ends, or an end that is held or that lies over a dip. The isotope ratio is from the harmonic partition functions of the modes above. An error of 0.1 eV is a factor of 18 at 125 °C, and of 6 at 400 °C.", "forward at 125 °C": {"log10_per_second": {"HSE06": -1.9, "HISS": -4.1, "r²SCAN": -1.8}, "spread_in_decades": 2.3, "rate_over_that_with_D_for_every_moving_H": 2.3}, "forward at 400 °C": {"log10_per_second": {"HSE06": 4.4, "HISS": 3.1, "r²SCAN": 4.4}, "spread_in_decades": 1.3, "rate_over_that_with_D_for_every_moving_H": 1.8}, "reverse at 125 °C": {"log10_per_second": {"HSE06": 3.5, "HISS": 2.2, "r²SCAN": 6.4}, "spread_in_decades": 4.2, "rate_over_that_with_D_for_every_moving_H": 4.0}, "reverse at 400 °C": {"log10_per_second": {"HSE06": 7.6, "HISS": 6.8, "r²SCAN": 9.3}, "spread_in_decades": 2.5, "rate_over_that_with_D_for_every_moving_H": 2.5}}, "electrons_in_HSE06": {"gap of amorphous La₂O₃, eV": 4.72, "start": {"iao_charges": {"H196": -0.23, "Si107": 1.62, "La1": 1.08, "La34": 1.15, "O190": -0.69}, "localised orbitals over the valence edge of amorphous La₂O₃": [{"eV": 4.87, "spin": "both", "filling": 0.0, "largest_shares": {"La1": 0.08, "La34": 0.06, "H196": 0.06, "O62": 0.05}}]}, "top": {"iao_charges": {"H196": 0.1, "Si107": 1.25, "La1": 1.06, "La34": 1.15, "O190": -0.73}, "localised orbitals over the valence edge of amorphous La₂O₃": [{"eV": 0.55, "spin": "both", "filling": 1.0, "largest_shares": {"O190": 0.26, "H196": 0.23, "Si107": 0.21, "O38": 0.05}}]}, "end": {"iao_charges": {"H196": 0.34, "Si107": 1.01, "La1": 0.98, "La34": 1.13, "O190": -0.77}, "localised orbitals over the valence edge of amorphous La₂O₃": [{"eV": 0.87, "spin": "both", "filling": 1.0, "largest_shares": {"Si107": 0.47, "O185": 0.09, "La1": 0.08, "O38": 0.08}}, {"eV": 4.88, "spin": "both", "filling": 0.0, "largest_shares": {"La1": 0.12, "Si107": 0.06, "La34": 0.06, "La25": 0.06}}]}}, "ends_in_HSE06": {"start": [{"atom": "H196", "bonds_angstrom": {"Si107": 1.485, "La1": 2.568}, "bond_angles_degrees": [140.0]}, {"atom": "Si107", "bonds_angstrom": {"H196": 1.485, "O38": 1.598, "O185": 1.619, "O180": 1.62}, "bond_angles_degrees": [104.5, 106.5, 108.3, 109.5, 109.9, 118.0]}, {"atom": "La1", "bonds_angstrom": {"O70": 2.243, "O126": 2.252, "O167": 2.319, "O157": 2.526, "H196": 2.568, "O84": 2.781}}, {"atom": "La34", "bonds_angstrom": {"O89": 2.338, "O190": 2.338, "O62": 2.435, "O63": 2.518, "O45": 2.591, "O126": 2.633}}, {"atom": "O190", "bonds_angstrom": {"La5": 2.227, "La17": 2.331, "La34": 2.338}, "bond_angles_degrees": [98.2, 109.0, 143.2]}], "end": [{"atom": "H196", "bonds_angstrom": {"O190": 0.97}}, {"atom": "Si107", "bonds_angstrom": {"O38": 1.675, "O185": 1.679, "O180": 1.71, "La1": 3.367}, "bond_angles_degrees": [93.1, 93.3, 100.3, 111.9, 119.8, 136.3]}, {"atom": "La1", "bonds_angstrom": {"O126": 2.22, "O167": 2.319, "O70": 2.359, "O157": 2.537, "O84": 2.777, "Si107": 3.367}}, {"atom": "La34", "bonds_angstrom": {"O89": 2.198, "O45": 2.374, "O62": 2.42, "O63": 2.495, "O190": 2.655, "O126": 2.78}}, {"atom": "O190", "bonds_angstrom": {"H196": 0.97, "La5": 2.488, "La17": 2.623, "La34": 2.655}, "bond_angles_degrees": [88.8, 89.7, 105.5, 106.2, 124.3, 138.5]}]}, "near_atoms_in_HSE06_angstrom": {"start": {"H196": [0.88, -0.44, 0.46], "O190": [-1.39, 0.59, -0.71], "Si107": [0.62, 0.27, 1.75], "O180": [0.41, 1.85, 1.47], "O38": [-0.76, -0.28, 2.35], "La34": [-1.67, -1.66, -1.28], "O166": [2.25, 1.94, -0.44], "Si94": [1.14, 2.83, 0.32], "La5": [-2.19, 2.2, 0.61], "O185": [1.97, 0.04, 2.61], "O126": [0.76, -2.15, -2.19], "La1": [2.12, -2.49, -0.44], "O63": [-2.65, -1.73, 1.03], "La17": [-1.12, 1.84, -2.65], "O54": [-0.09, 3.36, -0.58], "Si102": [-2.12, -1.18, 2.43], "O89": [-1.45, -0.55, -3.33], "O146": [0.88, 1.66, -3.72], "O157": [1.45, -3.49, 1.78], "O48": [-2.97, 2.98, -1.41], "O45": [-1.05, -4.15, -0.89], "O186": [-4.21, 1.14, 0.94], "O167": [4.21, -1.52, -0.64], "La20": [0.71, -0.78, -4.39], "O62": [-3.98, -2.36, -1.56], "La24": [-2.86, 5.33, -1.6], "O142": [-1.31, 5.19, -3.28], "O73": [2.09, 1.2, -6.32], "La8": [-2.77, 1.35, -6.53], "O195": [-3.87, -1.41, -7.05], "O87": [-1.54, -2.97, -8.64], "La16": [-4.01, -3.69, -7.79]}, "top, those over 0.1 Å from the start": {"H196": [0.0, 0.0, 0.0], "O190": [-1.07, 0.5, -0.62], "Si107": [0.57, 0.2, 1.6], "O38": [-0.82, -0.16, 2.39], "La34": [-1.69, -1.76, -1.27], "La5": [-2.1, 2.2, 0.67], "O185": [1.94, -0.07, 2.49], "La1": [2.07, -2.4, -0.37], "O48": [-2.9, 2.86, -1.38], "O186": [-4.12, 1.15, 0.98], "La24": [-2.82, 5.24, -1.57]}, "end, those over 0.1 Å from the start": {"H196": [-0.31, 0.48, -0.85], "O190": [-1.22, 0.7, -1.14], "Si107": [0.64, 0.08, 1.5], "O180": [0.38, 1.76, 1.3], "O38": [-0.85, -0.16, 2.21], "La34": [-1.79, -1.89, -1.26], "O166": [2.32, 2.14, -0.48], "O185": [1.88, 0.1, 2.63], "O126": [0.85, -2.14, -2.12], "La1": [2.07, -2.4, -0.28], "O63": [-2.76, -1.68, 1.03], "La17": [-0.96, 2.73, -2.78], "O54": [-0.07, 3.49, -0.53], "O89": [-1.52, -1.63, -3.43], "O157": [1.41, -3.56, 1.87], "O45": [-1.17, -4.16, -0.92], "O186": [-4.1, 1.2, 0.99], "La20": [0.54, -0.85, -4.2], "O62": [-4.08, -2.64, -1.45], "La24": [-3.1, 5.48, -1.54], "O142": [-1.33, 5.05, -3.18], "O73": [2.22, 1.34, -6.4], "La8": [-2.67, 1.41, -6.55], "O195": [-4.19, -1.68, -7.14], "O87": [-1.21, -2.87, -8.69], "La16": [-4.28, -3.87, -7.8]}}, "other_routes_in_r²SCAN": ["Its top lies 0.08 eV over the given one's."], "run_times": ["r²SCAN relaxation in our DFT code (195 atoms): 94 s on 16 vCPUs (AMD EPYC).", "r²SCAN single point with a search for lower states in our DFT code, 4 runs (195 atoms): 114 to 274 s each on 16 vCPUs (AMD EPYC, AMD EPYC 9R45, Intel Xeon 6975P-C).", "sketches of the reaction's routes from a model of springs: 2 s on 2 vCPUs (AMD EPYC).", "searches for saddles and their ends with a learned potential, and not DFT (195 atoms): 46 s on one shared H100.", "r²SCAN single point in our DFT code, 4 runs (195 atoms): 37 to 70 s each on 16 vCPUs (AMD EPYC, Intel Xeon).", "r²SCAN relaxation of a reaction's end in our DFT code, 6 runs (195 atoms): 150 to 342 s each on 16 vCPUs (AMD EPYC, Intel Xeon).", "r²SCAN elastic band in our DFT code, 2 runs (195 atoms): 617 to 2,261 s each on 16 vCPUs (AMD EPYC, Intel Xeon).", "HSE06 relaxation in our DFT code (195 atoms): 438 s on 16 vCPUs (AMD EPYC).", "HSE06 single point with a search for lower states in our DFT code (195 atoms): 28 s on one H200.", "HSE06 relaxation of a reaction's end in our DFT code, 2 runs (195 atoms): 474 to 1,294 s each on 16 vCPUs (AMD EPYC, Intel Xeon Platinum 8488C).", "HSE06 elastic band in our DFT code (195 atoms): 2,678 s on 32 vCPUs (AMD EPYC).", "HSE06 single point with a search for lower states in our DFT code, 3 runs (195 atoms): 577 to 612 s each on 32 vCPUs (AMD EPYC, Intel Xeon).", "HISS single point with a search for lower states in our DFT code, 3 runs (195 atoms): 571 to 1,265 s each on 32 vCPUs (AMD EPYC, AMD EPYC 9755, Intel Xeon).", "HISS single point with a search for lower states in our DFT code (195 atoms): 43 s on one H200.", "r²SCAN displacements of hydrogen in our DFT code, 3 runs (195 atoms): 136 to 393 s each on 16 vCPUs (AMD EPYC 9R45, Intel Xeon 6975P-C, Intel Xeon Platinum 8488C)."]}